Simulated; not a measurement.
{"formula": "TiP2Se6", "space_group": "R3", "property": "orbital make-up of the electronic states", "method": {"name": "r²SCAN+rVV10, with Löwdin's projections of the states", "program": "our DFT code", "known_error": "In our tests on 61 crystals, our DFT code and VASP agreed within 0.05 eV on a centre and 1 point on a share nine times in ten, but another choice of orbitals often changes a share by 10 to 60% of itself, and typically moves a centre by 0.1 eV, or by 0.3 for an early metal's d and 0.7 for a metal's p."}, "notes": ["Our DFT code projects the states on free atoms' orbitals, made orthogonal by Löwdin's method, and our own script averages over energy, so counts and shares are approximate.", "A shell's centre is the mean energy of the middle 80% of its filled states, over all its element's atoms, and its marks are the means around their 10% and 90% points. Its count includes its share of the bonds, so a formally empty shell has one too.", "Energies are from the valence-band top, and states are counted down to −17 eV. A shell may have gaps between its marks, so its centre is a mean and needn't be a level. Weight in a distant band can pull a mark far out, and the centre too.", "The shares of the highest filled and the lowest empty state are means over any states that are degenerate with them. Those within 0.3 eV can differ, since a flatter band nearby can outweigh that state.", "The rest of the states lies in shells that aren't named, such as most elements' outer s, or in no orbital, as between the atoms. Most metals' empty p shells aren't projected on, so their neighbours' counts and shares take in part of that weight.", "These states are calculated without spin–orbit coupling, which would split Se 4p.", "The remaining notes are on the crystal's structure and ground state.", "The gap in r²SCAN+rVV10 is typically 20 to 30% too narrow, by our tests."], "values": {"filled_shells": {"Ti 3d": {"electrons_per_atom": 2.6, "centre_eV": -2.07, "lower_mark_eV": -6.6, "upper_mark_eV": -0.7}, "P 3p": {"electrons_per_atom": 3.0, "centre_eV": null, "lower_mark_eV": null, "upper_mark_eV": -2.3}, "Se 4p": {"electrons_per_atom": 4.4, "centre_eV": -2.23, "lower_mark_eV": -5.6, "upper_mark_eV": -0.5}}, "shares_within_0.3_eV_of_the_valence_band_top_percent": {"Se 4p": 92, "Ti 3d": 2, "P 3p": 2, "the rest": 4}, "shares_within_0.3_eV_of_the_conduction_band_bottom_percent": {"Ti 3d": 72, "Se 4p": 19, "P 3p": 4, "the rest": 4}, "shares_of_the_highest_filled_state_percent": {"Se 4p": 94, "P 3p": 2, "Ti 3d": 1, "the rest": 3}, "shares_of_the_lowest_empty_state_percent": {"Ti 3d": 72, "Se 4p": 20, "P 3p": 3, "the rest": 5}}, "structure": {"cell": {"a": 6.348, "c": 19.896}, "sites": [["Ti", "3a", 0, 0, 0], ["P", "3a", 0, 0, 0.2775], ["P", "3a", 0, 0, 0.3873], ["Se", "9b", 0.0178, 0.3722, 0.7506], ["Se", "9b", 0.0202, 0.6453, 0.5817]], "relaxed_in": "r²SCAN+rVV10", "starting_structure": "a calculated one from the Alexandria database"}, "ground_state": {"method": "r²SCAN+rVV10", "program": "our DFT code", "energy_above_hull_meV_per_atom": 0, "magnetic_order": "none"}, "notes_on_the_results": {"notes": ["Part of P 3p lies far down, among the s bands, which pull its lower mark down to −13.0 eV, and can pull its centre too, which comes out at −6.34 eV, so neither is given as a value."]}, "run_times": {"this_property": ["Our DFT code, r²SCAN+rVV10 single point with density of states (9 atoms, 5×5×5 k-mesh, 11×11×11 k-mesh for the density of states): 38 s on 16 vCPUs (AMD EPYC)."]}}